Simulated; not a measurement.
{"formula": "CuAl3P2Se2", "space_group": "P-4m2", "property": "core-level shift in X-ray photoemission", "of": {"line": "Cu 2p", "reference": "copper, in space group 225"}, "method": {"name": "r²SCAN without spin–orbit coupling, with a core electron taken out of one atom in a supercell of 64 atoms, and the valence electrons relaxed (ΔSCF). Our own script subtracts the reference crystal's result", "program": "VASP 6.6.1, with our DFT code and pydefect 0.10.1 for a charged supercell's images", "known_error": "In our tests on 31 lines of mostly covalent crystals with a gap and no oxygen or halogen, it missed the measured shifts by 0.3 eV on average, usually too high, and by about 0.9 in diamond, AlN and ZnS, while in ionic oxides most shifts were about 1 eV too high."}, "notes": ["The hole leaves the supercell charged. The screening part includes a correction of +0.26 eV for its periodic images, with the electrons' permittivity of 7.1 to 7.4 that our DFT code gives in r²SCAN.", "Counted from the valence band's top, as the known error's measurements of such crystals are too, a shift tells as much of that top as of the atom's charge. Counted from the Fermi level, as most spectra are, the line would lie higher by up to that top's real distance from the conduction band. The top is r²SCAN's, whose error differs between kinds of state, so a small shift between two crystals with unlike tops may be the functional's.", "A positive shift is a higher binding energy than the reference's. The initial-state part is from the level's depth in the ground state, and the screening part is positive where the hole is screened less well than in the reference. Satellites, vibrations and surfaces are left out.", "The level's depth is from the crystal's own cell, and the screening part from two runs of the supercell with the same settings, with the hole and without. There the hole's atom is a species of its own, and the others may have softer PAW files.", "The reference was calculated at its measured structure.", "The remaining notes are on the crystal's structure and ground state.", "r²SCAN puts Cu's and Ag's filled d levels too high, so such a compound's gap is typically 0.6 to 1.1 eV too narrow, and can close."], "structure": {"cell": {"a": 3.891, "c": 11.126}, "sites": [["Cu", "1a", 0, 0, 0], ["Al", "1d", 0, 0, 0.5], ["Al", "2f", 0.5, 0.5, 0.2558], ["P", "2g", 0, 0.5, 0.3773], ["Se", "2g", 0, 0.5, 0.8731]], "relaxed_in": "r²SCAN", "starting_structure": "a calculated one, made by putting other elements into a structure from the Materials Project or the Crystallography Open Database and relaxing it with the learned potential PET-OMat"}, "values": {"binding_energy_from_the_valence_band_top_eV": 932.23, "binding_energy_shift_eV": -0.47, "initial_state_part_eV": -1.7, "screening_part_eV": 1.23, "counted_from": "the valence band's top", "reference_counted_from": "the Fermi level"}, "ground_state": {"method": "r²SCAN", "program": "our DFT code", "energy_above_hull_meV_per_atom": 6, "magnetic_order": "none"}, "run_times": {"this_property": ["Our DFT code, r²SCAN DFPT permittivity and Born charges with their ground state (8 atoms, 196 k-points, further k-points of its own for the field's response): 20 s on 16 vCPUs (AMD EPYC).", "pydefect, image-charge correction: 2 s on 4 vCPUs (AMD EPYC).", "Its runs, timed or not, include those on its reference."]}}